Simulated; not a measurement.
{"formula": "ScVO4", "space_group": "I4_1/amd", "property": "point defect", "of": {"defect": "Mg on Sc's site"}, "method": {"name": "DD-RSH-CAM supercell at one k-point, with the atoms relaxed from where r²SCAN left them after a search in PBEsol, and corrected for its size, with r²SCAN's changes of energy in a larger supercell of 192 atoms", "program": "VASP 6.6.1, with our DFT code for the band gap and the permittivities, and pydefect 0.10.1 for the correction", "known_error": "Four deep acceptors' levels were 0.4 to 1.2 eV deeper than measured; those tests had no larger supercell and no relaxation in the hybrid."}, "notes": ["Charges from +1 to −1 were calculated, in a supercell of 72 atoms whose images lie 9.6 Å apart. There, at one mean-value k-point, away from Γ, VASP relaxed 13 defect structures with PBEsol, and then, with r²SCAN, the best at each charge that the defect held. A relaxation stops, often at its first step in the second functional, once it is predicted to gain under 4 meV more in the first or 8 meV in the second, and that gain is counted. One that runs out of steps may have up to 50 meV left. The size correction (after Kumagai and Oba) uses a static permittivity of 13 to 28 by axis.", "This Mg has no valence electron left to give once the defect's charge is −1, so at +1 the further holes are on the host's atoms, some of which may have formed a new bond. Only the nearest neighbours are listed, so longer bonds may be left out.", "The remaining notes are on the crystal's structure and ground state.", "In our tests on thirteen oxides of pentavalent V, the gap in r²SCAN was from 13% narrower than the measured one to 30% wider, and more often wider."], "values": {"host_band_gap_eV": 5.64, "stable_charges": [1, -1], "transition_levels": [{"charges": "+1/-1", "above_valence_band_eV": 1.83, "below_conduction_band_eV": 3.8}]}, "structure": {"origin_choice": 2, "cell": {"a": 6.781, "c": 6.116}, "sites": [["Sc", "4a", 0, 0.75, 0.125], ["V", "4b", 0, 0.25, 0.375], ["O", "16h", 0, 0.0571, 0.197]], "relaxed_in": "r²SCAN", "starting_structure": "a measured one from the Crystallography Open Database"}, "ground_state": {"method": "r²SCAN", "program": "our DFT code", "energy_above_hull_meV_per_atom": 0, "magnetic_order": "none"}, "notes_on_the_results": {"notes": ["VASP then relaxed the perfect cell and three of the defect's structures in DD-RSH-CAM, on the same lattice. The perfect cell's atoms moved by up to 0.02 Å, which gained 0.57 eV, and the defect's structures were given the same moves beforehand. The valence-band top is the perfect cell's highest level, moved by r²SCAN's step from its k-point to the true top. The gap of 5.64 eV is DD-RSH-CAM's by our DFT code on r²SCAN's structure, plus the 0.19 eV by which relaxing widened it at the cell's k-point. DD-RSH-CAM's share of exact exchange falls from 100% at short range to 21% at long range, which is the inverse of the crystal's electronic permittivity, and is half way between at 0.3 Å. Where a band edge is made of d levels whose shell isn't full, DD-RSH-CAM's gap can be far too wide: by 1 to 3 eV in the monoxides from MnO to NiO (Liu et al., 2020, J. Phys.: Condens. Matter 32, 015502). In our tests it is 0.7 eV too wide in TiO₂, whose shell is empty, and in LiCoO₂, whose cobalt has no moment, it is 6.5 eV where HSE06 gives 4.2.", "With r²SCAN, VASP also relaxed the states that are stable or nearly so in a larger supercell, of 192 atoms whose images lie 13.6 Å apart, and corrected them likewise. That changed their energies by +0.06 eV at +1, −0.04 eV at 0 and +0.01 eV at −1. DD-RSH-CAM wasn't run in that cell, and its energies at those charges are given the same changes.", "As the Fermi level rises through the gap, the defect's charge goes from +1 to −1. (+1/−1) lies 1.83 eV above the valence-band top and 3.80 eV below the conduction-band bottom. It takes more than one electron at once (negative U), and there the charge 0 lies 0.27 eV higher.", "Counting from the valence-band top, the study from r²SCAN's energies, in HSE06's gap of 4.2 eV, has (+1/−1) at 0.90 eV. That puts (+1/−1) 3.26 eV below HSE06's conduction-band bottom.", "At a charge of −1, it has 8 O at 2.12 to 2.49 Å, where Sc had 8 O at 2.15 to 2.37 Å. At a charge of +1, it has 6 O at 2.02 to 2.20 Å, where Sc had 8 O at 2.15 to 2.37 Å (of which 2 O are now 2.61 to 3.03 Å away), and lies 0.4 Å off the site, and one O atom has moved 1.0 Å off its site.", "The defect's own relaxation in DD-RSH-CAM gained 0.10 eV at +1, 0.12 eV at 0 and 0.01 eV at −1.", "The following capture's numbers are only for information, and aren't settled, since one of its two states isn't counted as stable. At a charge of 0 the defect can capture an electron from the conduction-band bottom, which frees 4.07 eV. The atoms then move, by 2.5 amu^½ Å in mass-weighted distance, and give 1.18 eV to phonons, so the emission peaks at 2.88 eV. Of that relaxation, 0.28 eV is the correction for the cell's size, mostly for the ions' polarisation beyond it. The motion and its forces are only those within the cell. By the forces that set off that motion, the phonons' mean energy is 77 meV, and so the Huang–Rhys factor is 15. That makes the band 0.71 eV wide at half its height in the cold, and 0.75 eV at 300 K. The two states' parabolas cross 1.8 eV up, which is the classical barrier to capture without light. Any error in DD-RSH-CAM's gap passes into these energies. This capture is at the level (0/−1), 1.57 eV above the valence-band top and 4.07 eV below the conduction-band bottom. That isn't among the levels above, since the state at a charge of 0 misses being stable by 0.27 eV where it comes nearest. In that state, with one unpaired electron and 56% of the atoms' spin on one O, it has 6 O at 2.07 to 2.20 Å, where Sc had 8 O at 2.15 to 2.37 Å (of which 2 O are now 2.75 to 2.87 Å away), and lies 0.3 Å off the site."]}, "run_times": {"this_property": ["Our DFT code, r²SCAN DFPT permittivity and Born charges with their ground state (12 atoms, 4×4×4 k-mesh, further k-points of its own for the field's response): 9 s on 4 vCPUs (Intel Xeon 6975P-C).", "Our DFT code, RPA@r²SCAN dielectric matrix at one q-point with its ground state (12 atoms, 4 k-points, 1,262 empty bands, 150 eV screening cutoff): 22 s on 16 vCPUs (AMD EPYC).", "Our DFT code, DD-RSH-CAM single point (12 atoms, 32 k-points): 17 s on 16 vCPUs (AMD EPYC).", "Our DFT code, r²SCAN single point (12 atoms, 4×4×4 k-mesh): 4 s on 4 vCPUs (Intel Xeon).", "Our DFT code, HSE06 single point (12 atoms, 32 k-points): 7 s on 16 vCPUs (AMD EPYC).", "Our DFT code, r²SCAN single point with band energies (12 atoms, 5×5×5 k-mesh, bands at 4 k-points): 4 s on 4 vCPUs (Intel Xeon).", "Our DFT code, r²SCAN DFPT Γ-point phonons, permittivity and Born charges with their ground state (12 atoms, 4×4×4 k-mesh, further k-points of its own for the field's response): 4 s on one H100 GPU.", "pydefect, finite-size charge corrections, 26 runs: 2 to 4 s each on 4 vCPUs, summing to 67 s.", "Its runs, timed or not, include those on the perfect crystal, and the semilocal search for the defect's structures."]}}